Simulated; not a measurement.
{"formula": "Sr4AuN2", "space_group": "Cmcm", "property": "band gap", "method": {"name": "HSE06, without phonons or spin–orbit coupling, but for the values that name the coupling", "program": "dft", "known_error": "In our tests HSE06 closed several narrow gaps, of up to 0.3 eV, and an optical one of 0.75 eV. A zero can also be false where the real crystal has a lower symmetry."}, "notes": ["The calculation keeps the crystal's symmetry, so it could miss a gap that needs orbitals or charges to order, or atoms to pair."], "values": {"band_gap_eV": 0.0, "band_gap_with_spin_orbit_eV": 0.0}, "structure": {"cell": {"a": 3.924, "b": 12.901, "c": 13.458}, "sites": [["Sr", "4a", 0, 0, 0], ["Sr", "4c", 0, 0.4275, 0.25], ["Sr", "8f", 0, 0.2618, 0.5997], ["Au", "4c", 0, 0.1166, 0.25], ["N", "8f", 0, 0.3629, 0.0665]], "relaxed_in": "r²SCAN+rVV10", "starting_structure": "a calculated one from the Alexandria database"}, "ground_state": {"method": "r²SCAN+rVV10", "program": "dft", "energy_above_hull_meV_per_atom": 76, "band_gap_eV": 0.0, "band_gap_with_spin_orbit_eV": 0.0, "magnetic_order": "none"}, "notes_on_the_results": {"notes": ["When HSE06 is made self-consistent with spin–orbit coupling, there is still no gap."]}, "run_times": {"this_property": ["HSE06 single point with band energies (14 atoms, 54 k-points, bands at 11 k-points): 54 s on 16 vCPUs (Intel Xeon).", "r²SCAN+SOC single point with band energies (14 atoms, 80 k-points, with a search for the band edges over many further k-points): 35 s on 16 vCPUs (Intel Xeon).", "HSE06+SOC single point with band energies (14 atoms, 54 k-points, bands at 4 k-points): 3.5 min on 32 vCPUs (Intel Xeon).", "r²SCAN single point (14 atoms, 24 k-points): 21 s on 4 vCPUs (Intel Xeon).", "r²SCAN single point (14 atoms, 324 k-points): 25 s on 16 vCPUs (Intel Xeon).", "r²SCAN single point with band energies (14 atoms, 180 k-points, bands at 124 k-points): 23 s on 16 vCPUs (Intel Xeon).", "Together these used 2.5 vCPU-hours."]}}